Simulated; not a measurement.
{"formula": "Na4Ca2SiP4", "space_group": "Cc", "property": "band gap", "method": {"name": "HSE06, without phonons or spin–orbit coupling, but for the values that name the coupling", "program": "dft", "known_error": "In our tests on 150 semiconductors to which it gave 1 to 4 eV, HSE06 missed the measured gap by 0.3 eV on average, and was up to about 1 eV too narrow in ionic ones."}, "values": {"band_gap_eV": 1.7, "gap_type": "direct", "valence_top_at": "Γ", "conduction_bottom_at": "Γ", "least_direct_gap_eV": 1.7, "band_gap_with_spin_orbit_eV": 1.7}, "structure": {"cell": {"a": 9.124, "b": 15.721, "c": 6.974, "beta": 92}, "sites": [["Na", "4a", 0, 0.0721, 0], ["Na", "4a", 0.0819, 0.4246, 0.5467], ["Na", "4a", 0.0821, 0.2346, 0.7079], ["Na", "4a", 0.2957, 0.3544, 0.0244], ["Ca", "4a", 0.0011, 0.2623, 0.2087], ["Ca", "4a", 0.2867, 0.025, 0.7038], ["Si", "4a", 0.2946, 0.1663, 0.3198], ["P", "4a", 0.0859, 0.0967, 0.408], ["P", "4a", 0.2872, 0.302, 0.423], ["P", "4a", 0.2936, 0.162, 0.9917], ["P", "4a", 0.494, 0.095, 0.4417]], "relaxed_in": "r²SCAN", "starting_structure": "a calculated one from the Materials Project"}, "ground_state": {"method": "r²SCAN", "program": "dft", "energy_above_hull_meV_per_atom": 0, "band_gap_eV": 1.32, "magnetic_order": "none"}, "notes_on_the_results": {"notes": ["Spin–orbit coupling doesn't change the gap in r²SCAN on this structure, and so is taken not to change HSE06's."]}, "run_times": {"this_property": ["HSE06 single point with band energies (22 atoms, 36 k-points, bands at 5 k-points): 38 s on 32 vCPUs (Intel Xeon).", "r²SCAN+SOC single point with band energies (22 atoms, 24 k-points, with a search for the band edges over many further k-points): 69 s on 16 vCPUs (AMD EPYC).", "Together these used 39 vCPU-minutes.", "Of these, the runs added for a study of the band edges with spin–orbit coupling (methods run: r²SCAN+SOC) used 18 vCPU-minutes.", "A calculation may also rest on runs that weren't added for it."]}}